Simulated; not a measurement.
{"formula": "Zr3Ru3Ge2Si", "space_group": "P-62m", "property": "Mössbauer parameters", "of": {"nucleus": "99Ru"}, "method": {"name": "r²SCAN", "program": "dft", "known_error": "In our tests its isomer shifts missed 11 measured ones by 0.06 mm/s on average, of a range of 1.9."}, "notes": ["The parameters are for atoms at rest. Velocities are for the γ ray of 89.4 keV. The coupling is eQVzz, for the excited level's tabulated quadrupole moment Q of +231 mb (Stone, IAEA, INDC(NDS)-0833, 2021).", "The isomer shift is against Ru metal, from the density at the nucleus by a straight line that is fitted to the measured shifts of 11 sites. Four of those are complex ions, which we calculated in salts of our own choice. We haven't compared this nucleus's calculated couplings with measured ones."], "caution": "Some of these results are doubtful; see the notes after them.", "values": {"sites": {"Ru": {"isomer_shift_mm_per_s": -0.3, "quadrupole_coupling_mm_per_s": 0.16, "Vzz_1e21_V_per_m2": 2.01, "asymmetry": 0.51, "Vzz_axis": "along c"}}}, "structure": {"cell": {"a": 6.771, "c": 3.684}, "sites": [["Zr", "3f", 0.4094, 0, 0], ["Ru", "3g", 0.7601, 0, 0.5], ["Ge", "2d", "1/3", "2/3", 0.5], ["Si", "1a", 0, 0, 0]], "relaxed_in": "r²SCAN", "starting_structure": "a guess, made by putting other elements into another crystal's structure, and relaxing or resizing it with learned potentials"}, "ground_state": {"method": "r²SCAN", "program": "dft", "energy_above_hull_meV_per_atom": 0, "magnetic_order": "none"}, "notes_on_the_results": {"notes": ["At Ru, a coarser mesh of k-points changes the quadrupole coupling by 0.01 mm/s.", "By Löwdin's projections, Ru's d orbitals hold 7.42 electrons, and dxy + dx²−y² − (dxz + dyz)/2 − dz² is −0.20, with z along the axis of Vzz. These counts move charge from anions to cations, so they compare only between sites with like neighbours, and to about 0.03 electron. A positive imbalance makes Vzz more positive, but uneven p orbitals, which aren't counted, often outweigh it."]}, "run_times": {"this_property": ["r²SCAN single point with electric field gradients (9 atoms, 3,168 k-points): 16 s on 16 vCPUs (AMD EPYC).", "r²SCAN single point with electric field gradients (9 atoms, 1,700 k-points): 36 s on 4 vCPUs (AMD EPYC).", "r²SCAN single point (9 atoms, 896 k-points): 34 s on 4 vCPUs (AMD EPYC).", "Together these used 8.9 vCPU-minutes."]}}